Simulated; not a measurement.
{"formula": "KBOF2", "space_group": "P2_1/c", "property": "Bader charges", "method": {"name": "r²SCAN, with Bader's analysis of the density", "program": "our DFT code", "known_error": "In our tests on over 100 crystals, our DFT code's and VASP's mean charges of an element differed by 0.01 e in the median, and by about 0.3 e at most, in perchlorates, where our DFT code's match a calculation with all the electrons."}, "notes": ["A Bader charge is not an oxidation state: in a salt it's usually smaller, and in an alloy it also counts how the atoms share the space.", "Our own script averages the atoms' charges, and gives any maximum of the density on a bond between two like atoms of a non-metal or metalloid to those atoms.", "The remaining notes are on the crystal's structure and ground state.", "The gap in r²SCAN is typically 20 to 30% too narrow, by our tests."], "structure": {"cell": {"a": 9.732, "b": 6.919, "c": 15.077, "beta": 128.7}, "sites": [["K", "4e", 0.1039, 0.0928, 0.431], ["K", "4e", 0.2852, 0.5664, 0.5823], ["K", "4e", 0.347, 0.7163, 0.8527], ["B", "4e", 0.0844, 0.1476, 0.1762], ["B", "4e", 0.2859, 0.1079, 0.6913], ["B", "4e", 0.346, 0.2332, 0.8654], ["O", "4e", 0.1414, 0.2386, 0.6256], ["O", "4e", 0.1999, 0.1392, 0.2967], ["O", "4e", 0.3576, 0.0828, 0.8062], ["F", "4e", 0.051, 0.549, 0.6313], ["F", "4e", 0.0896, 0.7152, 0.3665], ["F", "4e", 0.2292, 0.5818, 0.1357], ["F", "4e", 0.3431, 0.1514, 0.9531], ["F", "4e", 0.421, 0.1662, 0.6827], ["F", "4e", 0.4902, 0.6547, 0.0692]], "relaxed_in": "r²SCAN", "starting_structure": "a measured one from the Crystallography Open Database"}, "values": {"mean_charges_e": {"K": 0.91, "B": 2.47, "O": -1.64, "F": -0.87}, "mean_basin_volumes_Å3": {"K": 19.1, "B": 1.1, "O": 14.6, "F": 15.4}}, "ground_state": {"method": "r²SCAN", "program": "our DFT code", "energy_above_hull_meV_per_atom": 0, "magnetic_order": "none"}, "run_times": {"this_property": ["Our DFT code, r²SCAN single point with Bader charges (60 atoms, 48 k-points): 64 s on 16 vCPUs (AMD EPYC)."]}}